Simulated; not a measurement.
{"formula": "RaLa2Mn2O7", "space_group": "I4/mmm", "property": "electric field gradients and quadrupole couplings", "method": {"name": "r²SCAN+U (U = 1.7 eV on Mn)", "program": "dft", "known_error": "In our tests on 74 crystals, none a known magnet or with a U, 83 quadrupole couplings lay typically 10% from the measured ones, but small ones can be far off, and in four salts with nearly degenerate d orbitals Fe's Mössbauer splittings were mostly 1.6 to 3 times too large."}, "notes": ["The gradients are for atoms at rest. Vzz is the tensor's principal value of largest size. A coupling is the size of eQVzz/h, for the isotope's tabulated quadrupole moment Q (Stone, IAEA, INDC(NDS)-0833, 2021). A site's number counts its element's sites in the structure's order.", "We haven't compared a gradient at Ra with measurement, so the known error doesn't cover it.", "The gradients are those of the magnetic state, whose order, uneven filling of the orbitals or slight distortion can give a site a gradient or an asymmetry that the structure's symmetry forbids. Where it makes a site's atoms differ, the largest is given. An NQR line leaves out the hyperfine field of that order, which would split it.", "The values leave out spin–orbit coupling.", "The remaining notes are on the crystal's structure and ground state.", "Nearly all the compounds of Ra from which the hull is built are copies of like elements' compounds, so a missing competing phase is likelier than usual.", "r²SCAN+U can choose the wrong magnetic order, or give one to a crystal that really has none."], "caution": "Some of these results are doubtful; see the notes after them.", "structure": {"cell": {"a": 3.972, "c": 20.803}, "sites": [["Ra", "2a", 0, 0, 0], ["La", "4e", 0, 0, 0.1824], ["Mn", "4e", 0, 0, 0.4006], ["O", "2b", 0, 0, 0.5], ["O", "4e", 0, 0, 0.2947], ["O", "8g", 0, 0.5, 0.1075]], "relaxed_in": "r²SCAN+U (U = 1.7 eV on Mn)", "starting_structure": "a guess, made by putting other elements into another crystal's structure, with its cell estimated from like compounds, by learned potentials and a fit to DFT's volumes"}, "values": {"sites": {"Ra": {"Vzz_1e21_V_per_m2": 19.8, "asymmetry": 0.0}, "La": {"Vzz_1e21_V_per_m2": -15.5, "asymmetry": 0.0, "isotope": "139La", "quadrupole_coupling_size_MHz": 77.4, "highest_NQR_line_MHz": 16.6}, "Mn": {"Vzz_1e21_V_per_m2": 1.11, "asymmetry": 0.0, "Vzz_axis": "along c (towards a neighbouring O)", "isotope": "55Mn", "quadrupole_coupling_size_MHz": 8.83, "highest_NQR_line_MHz": 2.65}, "O1": {"Vzz_1e21_V_per_m2": 11.3, "asymmetry": 0.0, "isotope": "17O", "quadrupole_coupling_size_MHz": 7.01, "highest_NQR_line_MHz": 2.1}, "O2": {"Vzz_1e21_V_per_m2": 0.03}, "O3": {"Vzz_1e21_V_per_m2": 7.56, "asymmetry": 0.01, "isotope": "17O", "quadrupole_coupling_size_MHz": 4.68, "highest_NQR_line_MHz": 1.4}}}, "ground_state": {"method": "r²SCAN+U", "program": "dft", "energy_above_hull_meV_per_atom": 8, "magnetic_order": "ferromagnetic", "kind_of_order_is_decided_in_this_method": false}, "notes_on_the_results": {"notes": ["At Mn, a coarser mesh of k-points changes the gradient by 12%.", "By Löwdin's projections, Mn's d orbitals hold 5.08 electrons, and dxy + dx²−y² − (dxz + dyz)/2 − dz² is −0.09, with z along the axis of Vzz. These counts move charge from anions to cations, so they compare only between sites with like neighbours, and to about 0.03 electron. A positive imbalance makes Vzz more positive, but uneven p orbitals, which aren't counted, often outweigh it.", "At Ra, La, O1, O2 and O3, a coarser mesh of k-points may change the gradient by up to a quarter, or by 0.04 × 10²¹ V/m² where it is small.", "At O2 the asymmetry comes out as 0.00, and 17O's coupling and highest NQR line as 0.017 and 0.005 MHz. Only Vzz is given as a value, and it shows only that the gradient is near zero, since in a metal so small a one may be mostly the k-mesh's noise.", "The remaining notes are on the crystal's structure and ground state.", "The magnetic order is undecided, since the lowest states are too close to rank with confidence.", "The Mn ions lie on a symmetry axis and, by a rough count from the net moment, may have their d level partly filled, and no run started from a Jahn–Teller distortion that alternates from ion to ion. So r²SCAN+U could have missed a gap that needs such a distortion, or an order of the orbitals or charges.", "The electrons with a U may settle in several states, and this is the lowest that a search found in this cell.", "The crystal comes out as a metal with its U, which suits insulators: a U favours moments, and an order of charges or orbitals that would open a gap can be missed."]}, "run_times": {"this_property": ["r²SCAN+U single point with electric field gradients, 2 runs (12 atoms, spin-polarised): 20 s (1,152 k-points) and 32 s (675 k-points) on 16 vCPUs.", "r²SCAN+U single point (12 atoms, 784 k-points, spin-polarised): 30 s on 16 vCPUs (AMD EPYC).", "Together these used 22 vCPU-minutes."]}}